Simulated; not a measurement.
{"formula": "LaPtAlSi2", "space_group": "I4mm", "property": "optical response and colour of a metal", "method": {"name": "r²SCAN", "program": "dft", "known_error": "In our tests on 21 metals, its reflectance near 633 nm missed the measured one by 4 percentage points in the median, but by 19 to 28 in copper, TiN and AuAl₂, and in an earlier test by 38 in VN."}, "notes": ["The spectrum is that of independent particles, without local fields or spin–orbit coupling. The free electrons' damping isn't calculated, but taken as 0.1 eV. The transitions between bands are smeared by 0.1 eV, and their lifetimes, which would smooth peaks and dips, are left out.", "A reflectance is a flat surface's at normal incidence, and the colour is that of its mirror reflection in daylight. They and ε are means over polarisations. The film is free-standing and has that mean ε, and the sunlight is AM1.5G. The sphere is far smaller than the wavelength, and a value for a range is a mean over photon energy. The dip is the lowest clear local minimum from 390 to 750 nm, and its place is only rough.", "r²SCAN misplaces the f levels of La, so the transitions from or to them are unreliable.", "The lowest plasmon is taken as the first energy at which ε₁ rises through zero with an ε₂ under 2, or under 5 if that zero is sharp. The strongest peak of energy loss can lie far higher. Over 8 eV ε₁ often grazes zero, so the plasmon can be many eV wide, and another zero could have counted. Its energy hasn't been tested against measurement."], "values": {"unscreened_plasma_energy_of_free_electrons_eV": 4.78, "least_unscreened_plasma_energy_over_polarisations_eV": 3.82, "polarisation_of_plasmon_and_onset": "across c", "lowest_plasmon_eV": 15.43, "interband_onset_eV": null, "reflectance_percent": {"450 nm": 51, "550 nm": 55, "633 nm": 56, "650 nm": 57}, "permittivity_at_633_nm": {"ε1": 0.04, "ε2": 23}, "dip_in_reflectance": {"wavelength_nm": 410, "reflectance_percent": 49}, "interband_ε2": {"0.5 eV": 52, "0.75 eV": 23, "1 eV": 17, "1.25 eV": 21, "1.5 eV": 26, "2 eV": 23, "3 eV": 15, "5 eV": 7.3}, "colour_CIELAB": {"L*": 79, "a*": 0, "b*": 4, "C*": 4}, "sunlight_absorbed_by_an_opaque_piece_percent": 43, "daylight_through_a_10_nm_film_percent": 22, "width_of_hyperbolic_range_eV": 0.0, "absorption_of_a_small_sphere_in_water_um2_per_um3": {"400 to 700 nm": 13, "700 to 1350 nm": 5.2}, "mean_interband_ε2_from_800_to_2500_nm": 25}, "structure": {"cell": {"a": 4.378, "c": 9.947}, "sites": [["La", "2a", 0, 0, 0], ["Pt", "2a", 0, 0, 0.3508], ["Al", "2a", 0, 0, 0.5996], ["Si", "4b", 0, 0.5, 0.2429]], "relaxed_in": "r²SCAN", "starting_structure": "a calculated one from the Open Quantum Materials Database"}, "ground_state": {"method": "r²SCAN", "program": "dft", "energy_above_hull_meV_per_atom": 83, "magnetic_order": "none"}, "notes_on_the_results": {"notes": ["The free electrons' plasma energy is 4.78 eV (5.2 across c and 3.8 along c). The plasmon is given for light polarised across c, where the crystal conducts best. That polarisation's ε₁ first rises through zero at 1.08 eV, but with an ε₂ of 20 that is too damped to count as a plasmon. The lowest zero that is sharp, or has little loss, is the plasmon at 15.43 eV.", "Up to 8 eV, the mean ε₂ of the transitions between bands has a local peak of 28 at 1.6 eV. For light polarised across c, the ε₂ of the transitions between bands is already over 1 at 0.3 eV, the lowest energy that is looked at, so no onset is given. A clear window, in which it stays under 1 just above the plasmon, is looked for only where the plasmon lies under 5 eV.", "At 633 nm, by axis, ε is −4.1 + 26i across c and 8.4 + 19i along c. Depending on the polarisation, it reflects 61% across c and 48% along c, a contrast of 13 points.", "The absorption of a small sphere of it in water has no strong, clear peak between 0.5 and 5 eV, but rises to 72 μm² per μm³ by 5 eV. The sphere's plasmon needs ε₁ near −3.5 and a small ε₂.", "From 1.70 eV to 3.57 eV, ε₁ is negative for one polarisation and positive for another, and that is the widest of several such stretches. But to count as hyperbolic it has to be larger in size than ε₂ in both, and no such range is 0.05 eV wide. Within that stretch it comes nearest at 2.20 eV, where ε is −4.2 + 21i across c and 5.5 + 19i along c."]}, "run_times": {"this_property": ["r²SCAN single point with independent-particle optics (5 atoms, 600 k-points, 67 bands, k·p interpolation between the k-points): 39 s on 4 vCPUs (AMD EPYC)."]}}